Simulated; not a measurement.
{"formula": "LaRh2Sn4", "space_group": "Pnma", "property": "surface energy and work function", "of": {"face": "(0 0 1)", "termination": "Sn, with Rh (out of RhSn) at 1.48 Å, half a plane of La at 1.58 Å, Sn (out of RhSn) at 1.74 Å, Sn at 2.56 Å, Sn at 3.00 Å and 2 Rh at 3.39 Å beneath it as cut"}, "method": {"name": "r²SCAN on a slab", "program": "dft", "known_error": "In our r²SCAN tests, work functions were 0.2 eV too low on average and up to 0.7 (37 faces of 16 crystals), and five elements' mean surface energies within 21% of measurement; compounds' are untested."}, "notes": ["The surface stress is rough: in our test on one face of a metal, it went from 0.8 to 1.9 N/m with the mesh and the thickness.", "The cut isn't flat, but goes round some atoms.", "The cut breaks 14.2 La–Sn (3.21 to 3.71 Å), 11.8 Sn–Sn (3.21 to 3.40 Å), 9.5 Rh–Sn (2.70 to 2.87 Å) and 4.7 La–Rh (3.53 Å) bonds per nm², for the two new faces together.", "The slab is bare and stoichiometric. A learned potential (PET-OMat) chose its cut and starting positions, from which r²SCAN relaxed it. A reconstruction may have been missed, and no other thickness was tried.", "The values leave out spin–orbit coupling."], "values": {"surface_energy_J_per_m2": 1.05, "work_function_eV": 4.02, "tensile_surface_stress_averaged_over_directions_N_per_m": 1.3, "outer_atoms_move_out_from_slab_middle_A": {"Sn": -0.14}}, "structure": {"cell": {"a": 18.62, "b": 4.544, "c": 7.204}, "sites": [["La", "4c", 0.1413, 0.25, 0.0002], ["Rh", "4c", 0.2122, 0.25, 0.5149], ["Rh", "4c", 0.4663, 0.25, 0.7525], ["Sn", "4c", 0.0673, 0.25, 0.478], ["Sn", "4c", 0.3039, 0.25, 0.2199], ["Sn", "4c", 0.3183, 0.25, 0.804], ["Sn", "4c", 0.4691, 0.25, 0.3648]], "relaxed_in": "r²SCAN", "starting_structure": "a calculated one from the Materials Project", "slab": {"atoms": 56, "thickness_A": 14.4, "surface_cell": {"a": 4.54, "b": 18.62, "gamma": 90.0}}}, "ground_state": {"method": "r²SCAN", "program": "dft", "energy_above_hull_meV_per_atom": 0, "magnetic_order": "none"}, "run_times": {"this_property": ["The learned potential PET-OMat, first guess at the structure, which DFT may not use (28 atoms): 13 s on 4 vCPUs (Intel Xeon).", "The learned potential PET-OMat, screening and relaxations of candidate slabs, 3 runs (at most 112 atoms): from 1.8 min (1 face) to 4.9 min (13 faces) on 16 vCPUs, summing to 8.9 min.", "r²SCAN relaxation in a fixed cell, 5 runs (cell with vacuum): from 78 s to 2.4 min (both of those: 56 atoms, 16 k-points, 6 steps) on 16 vCPUs (AMD EPYC), summing to 9.0 min.", "r²SCAN single point, 9 runs: from 37 s (28 atoms, 324 k-points) to 3.5 min (56 atoms, 48 k-points, cell with vacuum) on 16 vCPUs, summing to 16 min.", "Together these used 9.1 vCPU-hours.", "These runs were for 5 cuts of its faces together."]}}